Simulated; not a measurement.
{"formula": "ZnAs", "space_group": "Pbca", "property": "Seebeck coefficient against doping and temperature", "of": {"carriers": "electrons"}, "method": {"name": "Boltzmann equation at a constant relaxation time, on r²SCAN's bands with spin–orbit coupling", "program": "The DFT code and BoltzTraP2 26.3.1", "known_error": "In our tests on 18 doped crystals with gaps under 1 eV in r²SCAN, it missed 76 measured coefficients by 24 μV/K in the median, and nine in ten by under 100."}, "notes": ["BoltzTraP2 interpolated the bands from 518 k-points that symmetry leaves distinct, and misses further points near the edges by about 3 meV.", "Each mass is that of one parabolic band with as many electrons and the same conductivity or Seebeck coefficient. Those are of the electrons alone, and count the undoped crystal's own among them.", "The values without an axis are for grains of all orientations side by side.", "While one sign of carrier conducts, the coefficient depends on how the relaxation time changes with energy, and not on its length. The second set of values has scattering in proportion to the density of states, which in doped crystals missed measurements by more, nearly always falling short, and sometimes had the wrong sign.", "The highest power factor is sought among the dopings of 10¹⁷ to 10²¹ per cm³ that give the coefficient the carriers' own sign, and leave the Fermi level within 0.5 eV of the gap.", "Doping only moves the Fermi level in the static crystal's bands, which is crude at 10²¹ per cm³. Phonon drag and polarons are left out, and whether the crystal can be so doped or so heated isn't calculated."], "caution": "Some of these results are doubtful; see the notes after them.", "values": {"net_doping_per_cm3": [1e+18, 1e+19, 1e+20, 1e+21], "seebeck_coefficient_microvolt_per_K": {"300 K": [-462, -268, -107, -31], "600 K": [-547, -363, -180, -63], "900 K": [-250, -403, -233, -92]}, "seebeck_coefficient_with_scattering_by_density_of_states_microvolt_per_K": {"300 K": [-402, -211, -61, 4], "600 K": [-476, -300, -122, -5], "900 K": [-79, -322, -166, -21]}, "seebeck_coefficient_by_axis_microvolt_per_K": {"a": {"300 K": [-465, -272, -111, -29], "600 K": [-553, -367, -182, -59], "900 K": [-295, -407, -233, -89]}, "b": {"300 K": [-465, -272, -112, -30], "600 K": [-558, -369, -185, -58], "900 K": [-353, -413, -235, -84]}, "c": {"300 K": [-454, -260, -95, -37], "600 K": [-528, -352, -170, -74], "900 K": [-116, -385, -231, -107]}}, "conductivity_over_relaxation_time_1e18_per_ohm_m_s": {"300 K": [0.14, 1.4, 12, 82], "600 K": [0.12, 1.2, 11, 80], "900 K": [0.32, 1.1, 10, 75]}, "conductivity_over_relaxation_time_by_axis_1e18_per_ohm_m_s": {"a": {"300 K": [0.14, 1.4, 13, 90], "600 K": [0.13, 1.3, 12, 87], "900 K": [0.33, 1.2, 11, 81]}, "b": {"300 K": [0.13, 1.3, 12, 91], "600 K": [0.12, 1.2, 12, 86], "900 K": [0.29, 1.1, 11, 79]}, "c": {"300 K": [0.14, 1.3, 11, 67], "600 K": [0.11, 1.1, 9.7, 67], "900 K": [0.33, 0.97, 8.6, 65]}}, "undoped_seebeck_coefficient_microvolt_per_K": {"300 K": -277, "600 K": -167, "900 K": -125}, "undoped_seebeck_coefficient_with_scattering_by_density_of_states_microvolt_per_K": {"300 K": 42, "600 K": 43, "900 K": 43}, "undoped_seebeck_coefficient_by_axis_microvolt_per_K": {"a": {"300 K": -382, "600 K": -245, "900 K": -181}, "b": {"300 K": -637, "600 K": -356, "900 K": -256}, "c": {"300 K": 28, "600 K": 31, "900 K": 23}}, "undoped_conductivity_over_relaxation_time_1e18_per_ohm_m_s": {"300 K": 2.1e-05, "600 K": 0.022, "900 K": 0.29}, "undoped_conductivity_over_relaxation_time_by_axis_1e18_per_ohm_m_s": {"a": {"300 K": 2.1e-05, "600 K": 0.022, "900 K": 0.29}, "b": {"300 K": 1.6e-05, "600 K": 0.019, "900 K": 0.25}, "c": {"300 K": 2.6e-05, "600 K": 0.026, "900 K": 0.33}}, "undoped_carriers_of_each_sign_per_cm3": {"300 K": 94000000000000.0, "600 K": 1.1e+17, "900 K": 1.6e+18}, "fermi_level_above_the_conduction_band_bottom_eV": {"300 K": [-0.07, -0.01, 0.09, 0.35], "600 K": [-0.21, -0.09, 0.06, 0.33], "900 K": [-0.31, -0.19, 0.01, 0.31]}, "conductivity_mass_in_electron_masses": {"300 K": [0.21, 0.21, 0.23, 0.34], "600 K": [0.23, 0.24, 0.25, 0.35], "900 K": [0.27, 0.27, 0.28, 0.38]}, "seebeck_mass_in_electron_masses": {"300 K": [0.78, 0.79, 0.84, 1.0], "600 K": [0.84, 0.84, 0.87, 1.1], "900 K": [0.89, 0.9, 0.92, 1.1]}, "highest_power_factor_over_relaxation_time_1e10_W_per_m_K2_s": {"300 K": 14, "600 K": 38, "900 K": 68}, "doping_at_that_power_factor_per_cm3": {"300 K": 7e+19, "600 K": 2e+20, "900 K": 4e+20}, "seebeck_coefficient_at_that_power_factor_microvolt_per_K": {"300 K": -131, "600 K": -141, "900 K": -136}, "gap_of_these_bands_eV": 0.61}, "structure": {"cell": {"a": 5.676, "b": 7.24, "c": 7.563}, "sites": [["Zn", "8c", 0.0361, 0.1149, 0.1333], ["As", "8c", 0.1367, 0.5738, 0.8991]], "relaxed_in": "r²SCAN", "starting_structure": "a measured one from the Crystallography Open Database"}, "ground_state": {"method": "r²SCAN", "program": "dft", "energy_above_hull_meV_per_atom": 23, "magnetic_order": "none"}, "notes_on_the_results": {"notes": ["The undoped crystal's own electrons and holes change the coefficient by 10 μV/K or more up to 10¹⁸ per cm³ at 600 K and up to 10¹⁹ at 900 K, and the second set's often at heavier doping and lower temperature too. Those values hang on the gap, and on giving electrons and holes the same relaxation time. r²SCAN usually makes a gap too narrow. HSE06 gives these bands a gap of 0.90 eV.", "The bands have a gap of 0.61 eV, against a gap of 0.62 eV without spin–orbit coupling.", "Within 0.3 eV of their bottom, the conduction bands have minima at a point near k = (0.28, 0.23, 0.13) (8 valleys) and at a point near k = (0, 0, 0.38) (2 valleys, 0.09 eV higher). Here k is in the reciprocal axes of the conventional cell. Valleys with a barrier of under 15 meV between them count as one.", "The undoped values hang on the gap, and the coefficient above all on the assumption that electrons and holes have the same relaxation time. At 300, 600 and 900 K the two sets disagree even in its sign, so the bands alone don't settle it. At 300 K they hold only for a perfect crystal, since a real one's defects can outnumber so few carriers. At 300 K the coefficient can be tens of μV/K off, since the sums count no state over 18 kT from the Fermi level.", "The remaining notes are on the crystal's structure and ground state.", "At its size, the gap in r²SCAN is typically 20 to 40% too narrow, by our tests, and can be under half the real one."]}, "run_times": {"this_property": ["r²SCAN+SOC single point with band energies, 5 runs (16 atoms, 72 k-points): from 27 s (bands at 30 k-points) to 78 s (bands at 128 k-points) on 16 vCPUs (AMD EPYC), summing to 5.2 min.", "BoltzTraP2, band interpolation and Boltzmann transport (16 atoms, 9 bands, 518 irreducible k-points): 11 s on 4 vCPUs (AMD EPYC).", "BoltzTraP2, band interpolation and search for valleys (16 atoms, 9 bands, 518 irreducible k-points): 9 s on 4 vCPUs (AMD EPYC).", "Together these used 85 vCPU-minutes."]}}